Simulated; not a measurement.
{"formula": "MgV6O5F19", "space_group": "P1", "property": "Bader charges", "method": {"name": "r²SCAN+U+rVV10 (U = 1 eV on V), with Bader's analysis of the density", "program": "our DFT code", "known_error": "In our tests on over 100 crystals, our DFT code's and VASP's mean charges of an element differed by 0.01 e in the median, and by about 0.3 e at most, in perchlorates, where our DFT code's match a calculation with all the electrons."}, "notes": ["Sites are numbered by element in the order of the structure's list, and are given only where an element's atoms differ by 0.05 e or more.", "A Bader charge is not an oxidation state: in a salt it's usually smaller, and in an alloy it also counts how the atoms share the space.", "Our own script averages the atoms' charges, and gives any maximum of the density on a bond between two like atoms of a non-metal or metalloid to those atoms.", "The remaining notes are on the crystal's structure and ground state.", "In our tests on five chlorides and bromides, the gap in r²SCAN with a U was up to 1.5 eV too narrow. We have tested no fluoride, whose gap may be several eV too narrow.", "r²SCAN+U+rVV10 can choose the wrong magnetic order, or give one to a crystal that really has none.", "A U can give moments to a compound with one d electron that really has none, as it does the metal SrVO₃, and VO₂, whose ions really pair."], "caution": "The crystal's structure or ground state is in some doubt; see the notes after the results.", "structure": {"cell": {"a": 5.367, "b": 5.298, "c": 13.321, "alpha": 78.28, "beta": 90.05, "gamma": 89.66}, "sites": [["Mg", "1a", 0.0123, 0.0062, -0.0171], ["V", "1a", 0.2468, 0.4666, 0.4823], ["V", "1a", 0.3241, 0.1655, 0.1629], ["V", "1a", 0.324, 0.8523, 0.802], ["V", "1a", 0.7289, 0.9395, 0.4804], ["V", "1a", 0.757, 0.6445, 0.1639], ["V", "1a", 0.7567, 0.371, 0.801], ["O", "1a", 0.5429, 0.9505, 0.158], ["O", "1a", 0.4784, 0.5762, 0.799], ["O", "1a", 0.4804, 0.4385, 0.1659], ["O", "1a", 0.5432, 0.065, 0.8044], ["O", "1a", 0.5568, 0.6986, 0.474], ["F", "1a", 0.0375, 0.7836, 0.475], ["F", "1a", -0.031, 0.3715, 0.1558], ["F", "1a", 0.0492, 0.1303, 0.8296], ["F", "1a", 0.2269, 0.0716, 0.2886], ["F", "1a", 0.2582, 0.7756, 0.942], ["F", "1a", 0.28, 0.4638, 0.6118], ["F", "1a", 0.252, 0.2416, 0.0234], ["F", "1a", 0.2197, 0.9409, 0.6769], ["F", "1a", 0.273, 0.5464, 0.3503], ["F", "1a", 0.4486, 0.1707, 0.4898], ["F", "1a", 0.7413, 0.1022, 0.3533], ["F", "1a", 0.7999, 0.3886, 0.6727], ["F", "1a", 0.7572, 0.7387, 0.0214], ["F", "1a", 0.7524, 0.2704, 0.9436], ["F", "1a", 0.7996, 0.6324, 0.292], ["F", "1a", 0.7484, 0.9209, 0.6117], ["F", "1a", 0.9634, 0.2803, 0.4883], ["F", "1a", 0.966, 0.6403, 0.8121], ["F", "1a", 1.0485, 0.883, 0.1358]], "relaxed_in": "r²SCAN+U+rVV10 (U = 1 eV on V)", "starting_structure": "a calculated one from the Materials Project"}, "values": {"mean_charges_e": {"Mg": 1.8, "V": 2.44, "O": -0.87, "F": -0.64}, "charges_of_unlike_sites_e": {"V1": 2.43, "V2": 2.45, "V3": 2.45, "V4": 2.51, "V5": 2.4, "V6": 2.4, "O1": -0.88, "O2": -0.91, "O3": -0.91, "O4": -0.87, "O5": -0.77, "F1": -0.66, "F2": -0.69, "F3": -0.78, "F4": -0.55, "F5": -0.71, "F6": -0.55, "F7": -0.71, "F8": -0.55, "F9": -0.54, "F10": -0.67, "F11": -0.55, "F12": -0.53, "F13": -0.71, "F14": -0.72, "F15": -0.53, "F16": -0.54, "F17": -0.66, "F18": -0.69, "F19": -0.78}, "mean_basin_volumes_Å3": {"Mg": 4.5, "V": 6.5, "O": 13.9, "F": 13.6}}, "ground_state": {"method": "r²SCAN+U+rVV10", "program": "our DFT code", "energy_above_hull_meV_per_atom": 39, "magnetic_order": "antiferromagnetic"}, "notes_on_the_results": {"notes": ["The remaining notes are on the crystal's structure and ground state.", "The crystal's relaxation moved far from the starting structure."]}, "run_times": {"this_property": ["Our DFT code, r²SCAN+U+rVV10 single point with Bader charges (62 atoms, 64 k-points, spin-polarised): 17 min on 16 vCPUs (AMD EPYC)."]}}